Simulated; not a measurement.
{"formula": "Rb2AuGaH6", "space_group": "Cm", "property": "band gap", "method": {"name": "HSE06, without phonons or spin–orbit coupling, but for the values that name the coupling", "program": "dft", "known_error": "In our tests on crystals other than halides to which it gave 4 to 6 eV, HSE06 missed 14 measured band gaps by 0.4 eV on average, nearly always too narrow, and 28 edges of absorption by as much, either way."}, "notes": ["The change that spin–orbit coupling makes to the gap is from HSE06 made self-consistent with it.", "Coordinates of k are in the reciprocal axes of the conventional cell."], "structure": {"cell": {"a": 8.514, "b": 8.515, "c": 6.152, "beta": 125.43}, "sites": [["Rb", "4b", 0, 0.2457, 0], ["Au", "2a", 0.0841, 0, 0.586], ["Ga", "2a", 0.5141, 0, 0.513], ["H", "2a", 0.2198, 0, 0.9133], ["H", "2a", 0.6495, 0, 0.4127], ["H", "2a", 0.6517, 0, 0.8313], ["H", "2a", 0.9466, 0, 0.2598], ["H", "4b", 0.3898, 0.1555, 0.4186]], "relaxed_in": "r²SCAN", "starting_structure": "a calculated one from the Alexandria database"}, "values": {"band_gap_eV": 4.81, "gap_type": "indirect", "valence_top_at": "zone-boundary point k = (0, 0, 0.5)", "conduction_bottom_at": "zone-boundary point k = (0.5, 0.5, −0.5)", "least_direct_gap_eV": 4.88, "least_direct_gap_at": "zone-boundary point k = (0.5, 0.5, −0.5)", "band_gap_with_spin_orbit_eV": 4.69, "least_direct_gap_with_spin_orbit_eV": 4.73}, "ground_state": {"method": "r²SCAN", "program": "dft", "energy_above_hull_meV_per_atom": 32, "band_gap_eV": 4.25, "band_gap_with_spin_orbit_eV": 4.09, "magnetic_order": "none"}, "run_times": {"this_property": ["HSE06 single point with band energies, 2 runs (10 atoms, 3×3×3 k-mesh): 8 s (bands at 4 k-points) and 15 s (bands at 7 k-points) on 16 vCPUs (Intel Xeon).", "HSE06+SOC single point with band energies (10 atoms, 3×3×3 k-mesh, bands at 4 k-points): 1.7 min on 16 vCPUs (Intel Xeon).", "Together these used 34 vCPU-minutes."]}}